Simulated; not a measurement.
{"formula": "Pd15GaBi4", "space_group": "P4/mmm", "property": "relaxed structure and formation energy", "method": {"name": "r²SCAN", "program": "dft", "known_error": "On compounds other than oxides and halides in our tests, it missed measured formation enthalpies by 0.06 eV per atom and volumes by 1.6% on average. Its competing phases and elements may have used any of our builds. Put on one zero, their energies agreed within 0.13 meV per atom in nine of ten, but about one magnetic run in fifty ended in another state."}, "notes": ["A learned potential took the relaxation's first steps, and DFT finished it. No distortion of lower symmetry was looked for, except any that an order of spins or orbitals brings, so the crystal may be unstable against one.", "The hull is built from a list of measured and predicted phases of these elements, in the same method. Most of those were relaxed by a learned potential and then loosely by DFT, which in a few left the potential's cell as it was.", "In our tests the cohesive energies of 22 transition metals missed by 0.4 eV per atom on average, and a compound carries its elements' errors in proportion.", "Without spin–orbit coupling, which lowers free atoms of Tl, Pb, Bi and Po, the cohesive energy is too high.", "The states at the Fermi level are averaged over about 0.1 eV.", "A label such as Pd1 counts that element's sites, in the structure's order.", "The formation energy is relative to fcc Pd (ferromagnetic in r²SCAN, unlike the real metal; the moments lower that metal by about 10 meV per Pd atom), α-Ga and rhombohedral Bi.", "Our list of phases has no other structure of this formula, so none was compared."], "structure": {"cell": {"a": 4.079, "c": 20.103}, "sites": [["Pd", "1a", 0, 0, 0], ["Pd", "2e", 0, 0.5, 0.5], ["Pd", "2g", 0, 0, 0.1949], ["Pd", "2g", 0, 0, 0.3978], ["Pd", "4i", 0, 0.5, 0.0898], ["Pd", "4i", 0, 0.5, 0.2955], ["Ga", "1c", 0.5, 0.5, 0], ["Bi", "2h", 0.5, 0.5, 0.1899], ["Bi", "2h", 0.5, 0.5, 0.3969]], "relaxed_in": "r²SCAN", "before_relaxation": {"source": "a calculated one from the Alexandria database", "space_group": "P4/mmm", "cell": {"a": 4.115, "c": 20.299}, "sites": [["Pd", "1a", 0, 0, 0], ["Pd", "2e", 0, 0.5, 0.5], ["Pd", "2g", 0, 0, 0.1951], ["Pd", "2g", 0, 0, 0.3981], ["Pd", "4i", 0, 0.5, 0.09], ["Pd", "4i", 0, 0.5, 0.2957], ["Ga", "1c", 0.5, 0.5, 0], ["Bi", "2h", 0.5, 0.5, 0.1898], ["Bi", "2h", 0.5, 0.5, 0.3969]]}}, "values": {"formation_energy_eV_per_atom": -0.274, "energy_above_hull_meV_per_atom": 20, "cohesive_energy_eV_per_atom": 3.95, "band_gap_eV": 0.0, "states_at_fermi_level_per_eV_per_atom": 0.61, "unenhanced_sommerfeld_coefficient_mJ_per_K2_per_mol_of_atoms": 1.43, "density_g_per_cm3": 12.42, "volume_Å3_per_atom": 16.72, "magnetic_order": "none", "formation_energy_with_spin_orbit_eV_per_atom": -0.23, "band_gap_with_spin_orbit_eV": 0.0, "states_at_fermi_level_with_spin_orbit_per_eV_per_atom": 0.61, "dimensions_of_bonding": 3, "is_polar": false, "nearest_neighbours_Å": {"Pd–Ga": 2.72, "Pd–Pd": 2.72, "Pd–Bi": 2.86}, "neighbours": {"Pd1": "8 Pd at 2.72 Å and 4 Ga at 2.88 Å [cuboctahedron]", "Pd2, Pd3 and Pd4": "8 Pd at 2.87 to 2.94 Å and 4 Bi at 2.88 to 2.91 Å [cuboctahedron]", "Pd5": "8 Pd (2 at 2.72, 4 at 2.88 and 2 at 2.94 Å), 2 Ga at 2.72 Å and 2 Bi at 2.86 Å [cuboctahedron]", "Pd6": "8 Pd (2 at 2.87, 4 at 2.88 and 2 at 2.90 Å) and 4 Bi (2 at 2.88 and 2 at 2.94 Å) [cuboctahedron]", "Ga": "12 Pd (8 at 2.72 and 4 at 2.88 Å) [cuboctahedron]", "Bi1 and Bi2": "12 Pd at 2.86 to 2.94 Å [cuboctahedron]"}, "shortest_distances_of_other_pairs_Å": {"Ga–Bi": 3.82}, "lowest_mixture_of_other_formulas": [{"formula": "Pd3Bi", "space_group": "Pmma", "share_of_atoms": 0.76, "formation_energy_eV_per_atom": -0.239, "structure_is_from": "the Materials Project"}, {"formula": "Pd13Ga5", "space_group": "C2/m", "share_of_atoms": 0.18, "formation_energy_eV_per_atom": -0.558, "structure_is_from": "the Materials Project"}, {"formula": "Pd5Bi", "space_group": "C2/m", "share_of_atoms": 0.06, "formation_energy_eV_per_atom": -0.195, "structure_is_from": "Alexandria"}], "energy_above_that_mixture_meV_per_atom": 20}, "notes_on_the_results": {"notes": ["The values with spin–orbit coupling rest on a further run, with no atom moved. All the others leave it out. In our tests on four compounds of Pb, formation energies lay 0.12 eV per atom below measured enthalpies on average without the coupling, and 0.03 below with it. The coupling's change in the states at the Fermi level is only rough, above all near a band's edge, since its tetrahedra aren't corrected for the bands' curvature.", "The relaxed crystal is itself among the listed phases, one from Alexandria.", "No lower state came from starting with parallel or opposed spins."]}, "run_times": {"relaxation_and_ground_state": ["The learned potential PET-MAD, first guess at the structure, which DFT may not use (20 atoms): 19 s on 4 vCPUs (AMD EPYC).", "r²SCAN single point, 9 runs (20 atoms): from 34 s (98 k-points, light settings) to 72 s (98 k-points, spin-polarised, light settings) on 4 vCPUs (Intel Xeon), summing to 8.7 min.", "r²SCAN single point, 4 runs: from 30 s (20 atoms, 98 k-points, spin-polarised, light settings) to 48 s (20 atoms, 676 k-points) on 16 vCPUs (Intel Xeon), summing to 2.8 min.", "r²SCAN relaxation (20 atoms, 128 k-points, 5 steps): 21 s on 16 vCPUs (Intel Xeon).", "r²SCAN single point with band energies (20 atoms, 128 k-points, bands at 96 k-points): 22 s on 16 vCPUs (Intel Xeon).", "r²SCAN single point with density of states (20 atoms, 50 k-points, 400-point k-mesh for the density of states): 21 s on 16 vCPUs (Intel Xeon).", "r²SCAN+SOC single point with density of states (20 atoms, 50 k-points, 400-point k-mesh for the density of states): 64 s on 16 vCPUs (Intel Xeon).", "Together these used 1.9 vCPU-hours."]}}